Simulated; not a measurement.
{"material": "amorphous Sc₀.₆Zr₀.₄O₁.₇ on monolayer WSe₂", "family": "amorphous insulators on monolayer channels", "design": {"channel": "WSe2", "host": "Sc", "guest": "Zr", "share": 0.4, "nitrogen": 0}, "what": "one periodic stack of amorphous Sc₀.₆Zr₀.₄O₁.₇ and monolayer WSe₂, with two interfaces", "formula": "Sc28W12Zr19H8O84Se24", "method": "A stack is periodic, with one perfect trigonal prismatic sheet of 12 formula units between the two faces of a film of the insulator. The film was melted and quenched alone by the learned potential PET-MAD, with every mass set to 25 u, and four hydrogens on each face, which extra anions balance (two H₂O in an oxide). Restraints kept it within 21 Å, the anions apart, and each hydrogen on an anion near its face. That potential, with D3's dispersion, laid the sheet on the film and set the stack's height. Then r²SCAN+rVV10 relaxed its atoms for up to about eight steps at Γ, and r²SCAN at one other k-point lined up the sheet and the film's middle by the potentials at their atoms. The insulator's edges are medians over 6 cells of the glass alone, which PET-MAD quenched and r²SCAN relaxed. They are from PBE0 with 1/ε∞ of exact exchange, in one snapshot of PET-MAD's zero-point and 300 K vibrations. The sheet is cut from the 2H crystal, as r²SCAN+rVV10 relaxes that. Its edges are the free sheet's in HSE06, each moved as spin–orbit coupling moves r²SCAN's. The code is our DFT code, but for the crystal, the spin–orbit shifts and the glass's ε∞, which are VASP's.", "check_against_measurements": {"summary": "This method failed its check, against 20 barriers for holes by photoemission on MoS₂ and WS₂ of one or more layers. A change of insulator was 1.31 eV off (root mean square), where 0.5 was allowed and predicting no change gives 1.28. The values were 1.0 eV off, and the worst, one each of TiO₂ and ZnO, 2.5 eV. Three changes of channel on silica were 0.95 eV off, against 0.57. Six conduction edges by internal photoemission were from 0.4 eV too low to 1.4 eV too high. These figures are from before hydrogen was tethered to the anions in the melt. The channel's gap, which the barrier for electrons subtracts, is unchecked, as are the density, the permittivity and the bonds.", "properties": {}}, "caveats": ["The barriers rest on the dipoles of the film's faces, which the potential and the assumed amount of hydrogen set, and the standard errors leave that out. The potential feels no long-range field, and nothing keeps a film unpolarised. So a stack's barriers are for the film's middle, between faces whose own can differ by 2 eV. An insulator that is grown on a sheet may meet it quite differently, and its screening of the sheet's gap isn't included.", "A stack has a gap if r²SCAN gives it over 0.3 eV at its one k-point. The others are averaged in, and the mean is unsound if they are the majority.", "By our own rule, a cell is partly crystallised if its cations' strongest Bragg peak is over half a perfect crystal's. Glassy ones have 0.15 to 0.4 of it, and some lie between.", "The hybrid's gaps of these glasses can miss those of real films by about 2 eV either way. Silica's is 9.9 eV against a measured 8.9 (Afanas'ev and Stesmans, 2000).", "The quick quench leaves defects in some films, such as molecules of water, or silicon with under four anions."], "this_stack": {"electron_barrier_ev": 1.623, "hole_barrier_ev": 2.25, "r2scan_gap_at_one_k_point_ev": 2.181}, "mean_of_all_stacks": {"electron_barrier_ev": 1.567, "hole_barrier_ev": 2.307, "percent_with_a_gap": 100.0}, "partly_crystallised": false, "strongest_bragg_peak_of_the_cations": 0.231, "closest_pair_across_without_hydrogen": {"atoms": "Se–O", "angstrom": 2.98}, "hydrogens_on_no_anion": 0, "oxygens_with_two_or_more_hydrogens": 1, "quench_ps": 13.8, "structure_from_learned_potential": {"lattice_angstrom": [[11.424, 0.0, 0.0], [-5.712, 9.894, 0.0], [0.0, 0.0, 23.02]], "sites_fractional": [["W", 0.147, 0.6517, 0.0701], ["Se", 0.8138, 0.3182, 0.9975], ["Se", 0.8136, 0.3189, 0.1417], ["W", 0.3118, 0.9834, 0.0701], ["Se", 0.9804, 0.652, 0.9979], ["Se", 0.9796, 0.6505, 0.142], ["W", 0.1458, 0.1499, 0.0699], ["Se", 0.8144, 0.8188, 0.9989], ["Se", 0.8142, 0.8156, 0.1428], ["W", 0.314, 0.4862, 0.0687], ["Se", 0.9792, 0.1502, 0.9982], ["Se", 0.9813, 0.153, 0.1426], ["W", 0.48, 0.8174, 0.0703], ["Se", 0.1462, 0.4851, 0.9969], ["Se", 0.1481, 0.4851, 0.1415], ["W", 0.4792, 0.3176, 0.0687], ["Se", 0.1466, 0.984, 0.9975], ["Se", 0.1478, 0.9857, 0.1432], ["W", 0.6455, 0.6504, 0.0703], ["Se", 0.3118, 0.3167, 0.9972], ["Se", 0.3134, 0.3192, 0.1399], ["W", 0.8148, 0.9853, 0.0716], ["Se", 0.4815, 0.6529, 0.9971], ["Se", 0.4787, 0.6503, 0.1421], ["W", 0.648, 0.1522, 0.0698], ["Se", 0.3134, 0.8173, 0.9984], ["Se", 0.3135, 0.818, 0.1426], ["W", 0.8129, 0.4844, 0.0696], ["Se", 0.4795, 0.1491, 0.9978], ["Se", 0.4798, 0.1522, 0.141], ["W", 0.9822, 0.819, 0.0706], ["Se", 0.6464, 0.485, 0.9976], ["Se", 0.644, 0.4818, 0.1411], ["W", 0.9804, 0.3184, 0.0699], ["Se", 0.649, 0.9844, 0.999], ["Se", 0.6461, 0.9857, 0.1423], ["O", 0.2439, 0.6389, 0.4659], ["O", 0.1067, 0.7836, 0.4778], ["Zr", 0.9508, 0.0084, 0.5011], ["Sc", 0.0438, 0.7761, 0.5615], ["Zr", 0.4305, 0.6159, 0.4771], ["Sc", 0.9742, 0.3194, 0.2967], ["Zr", 0.9821, 0.9231, 0.7384], ["Zr", 0.3297, 0.2642, 0.4492], ["O", 0.5257, 0.7856, 0.5598], ["O", 0.9939, 0.5002, 0.2665], ["O", 0.9998, 0.3758, 0.4828], ["Sc", 0.1813, 0.3895, 0.566], ["Sc", 0.3134, 0.8367, 0.4841], ["O", 0.4794, 0.9428, 0.8932], ["Sc", 0.589, 0.9805, 0.5873], ["O", 0.0413, 0.6282, 0.3853], ["Sc", 0.3684, 0.698, 0.6177], ["O", 0.7994, 0.4468, 0.6525], ["Zr", 0.8692, 0.1331, 0.791], ["Zr", 0.8072, 0.7571, 0.2767], ["O", 0.5421, 0.412, 0.6574], ["O", 0.9073, 0.7182, 0.7426], ["O", 0.344, 0.0917, 0.4565], ["O", 0.6826, 0.4295, 0.7723], ["O", 0.8233, 0.1742, 0.2567], ["Zr", 0.5448, 0.7466, 0.3422], ["O", 0.676, 0.0693, 0.8063], ["Zr", 0.1873, 0.1372, 0.618], ["O", 0.9173, 0.1922, 0.7113], ["Sc", 0.0922, 0.313, 0.4269], ["O", 0.165, 0.9118, 0.7327], ["Zr", 0.3062, 0.1061, 0.7593], ["O", 0.1915, 0.5479, 0.6044], ["O", 0.1922, 0.0256, 0.3443], ["O", 0.3278, 0.8053, 0.7001], ["Zr", 0.3066, 0.4596, 0.3145], ["O", 0.2917, 0.8124, 0.5723], ["O", 0.7353, 0.1755, 0.6003], ["Sc", 0.6283, 0.004, 0.4407], ["Sc", 0.2733, 0.912, 0.6456], ["O", 0.2467, 0.4579, 0.7686], ["O", 0.4361, 0.0644, 0.7946], ["Sc", 0.8842, 0.5456, 0.3243], ["O", 0.7873, 0.9758, 0.5704], ["O", 0.3325, 0.2387, 0.546], ["O", 0.0469, 0.1639, 0.5679], ["Sc", 0.5272, 0.9733, 0.7388], ["O", 0.3188, 0.1237, 0.6733], ["O", 0.4233, 0.5649, 0.3924], ["Zr", 0.8917, 0.1407, 0.6277], ["O", 0.1258, 0.0883, 0.7902], ["O", 0.5101, 0.8065, 0.7796], ["O", 0.381, 0.3098, 0.7686], ["O", 0.7324, 0.7588, 0.3542], ["Sc", 0.2295, 0.3077, 0.8213], ["O", 0.4848, 0.2795, 0.3795], ["O", 0.6211, 0.1797, 0.7179], ["O", 0.6529, 0.8092, 0.2548], ["O", 0.7473, 0.5552, 0.2672], ["O", 0.9587, 0.8987, 0.4248], ["Sc", 0.6293, 0.7767, 0.7227], ["Sc", 0.3856, 0.0706, 0.3652], ["Zr", 0.5093, 0.4206, 0.5707], ["O", 0.9649, 0.751, 0.317], ["O", 0.7193, 0.7241, 0.6566], ["O", 0.5111, 0.5605, 0.2942], ["Zr", 0.7, 0.7612, 0.5723], ["Sc", 0.7032, 0.5797, 0.4633], ["O", 0.0421, 0.5185, 0.7179], ["O", 0.0388, 0.2661, 0.8357], ["O", 0.3586, 0.2916, 0.2762], ["O", 0.6896, 0.6333, 0.8733], ["Sc", 0.0275, 0.5632, 0.4706], ["Sc", 0.8218, 0.3274, 0.5324], ["O", 0.6731, 0.9604, 0.3494], ["O", 0.1945, 0.979, 0.5773], ["O", 0.8047, 0.46, 0.4701], ["O", 0.279, 0.8631, 0.3872], ["O", 0.1416, 0.4566, 0.3607], ["O", 0.4754, 0.7997, 0.4222], ["O", 0.4268, 0.6332, 0.6872], ["O", 0.1664, 0.6499, 0.8059], ["O", 0.2526, 0.3327, 0.6406], ["O", 0.695, 0.5787, 0.5539], ["O", 0.7983, 0.3239, 0.3441], ["O", 0.7133, 0.5015, 0.3778], ["O", 0.4161, 0.5361, 0.565], ["Zr", 0.559, 0.4757, 0.8294], ["Zr", 0.6775, 0.3092, 0.4124], ["Sc", 0.0837, 0.7098, 0.7401], ["O", 0.261, 0.409, 0.4802], ["O", 0.9455, 0.9682, 0.2902], ["O", 0.1164, 0.1538, 0.4606], ["O", 0.8148, 0.0196, 0.4519], ["Sc", 0.2425, 0.6655, 0.3753], ["Sc", 0.6278, 0.262, 0.6433], ["O", 0.3851, 0.4175, 0.8703], ["Sc", 0.5689, 0.4307, 0.3116], ["Sc", 0.6729, 0.1202, 0.3069], ["O", 0.5775, 0.3098, 0.8685], ["O", 0.4689, 0.0515, 0.6198], ["Sc", 0.3305, 0.6675, 0.7585], ["Sc", 0.415, 0.1058, 0.5414], ["O", 0.5782, 0.5818, 0.7534], ["Zr", 0.1241, 0.1449, 0.3082], ["O", 0.727, 0.2034, 0.4698], ["O", 0.2491, 0.2961, 0.3713], ["O", 0.9044, 0.8329, 0.5442], ["O", 0.587, 0.2862, 0.5563], ["O", 0.8585, 0.3223, 0.8056], ["Sc", 0.0594, 0.4462, 0.7944], ["Zr", 0.6612, 0.2507, 0.7991], ["Sc", 0.7274, 0.5567, 0.7027], ["O", 0.5008, 0.9931, 0.5068], ["O", 0.9705, 0.5698, 0.5523], ["O", 0.9756, 0.3339, 0.5976], ["Sc", 0.853, 0.9677, 0.3723], ["O", 0.0081, 0.0219, 0.6636], ["O", 0.3536, 0.6683, 0.3063], ["O", 0.6398, 0.7121, 0.4794], ["O", 0.5707, 0.1029, 0.3855], ["O", 0.0725, 0.726, 0.6462], ["O", 0.4926, 0.1066, 0.2822], ["O", 0.6196, 0.9267, 0.6719], ["O", 0.5114, 0.4341, 0.4742], ["O", 0.8212, 0.9317, 0.7685], ["O", 0.1428, 0.3153, 0.2652], ["Sc", 0.3949, 0.4451, 0.7036], ["Zr", 0.0023, 0.5158, 0.6339], ["Zr", 0.0824, 0.8388, 0.3895], ["O", 0.9861, 0.1742, 0.356], ["H", 0.463, 0.1127, 0.2436], ["H", 0.6951, 0.9041, 0.2451], ["H", 0.011, 0.5369, 0.2277], ["H", 0.3557, 0.3002, 0.2342], ["H", 0.5199, 0.2532, 0.8993], ["H", 0.7145, 0.7194, 0.8896], ["H", 0.4191, 0.9537, 0.8672], ["H", 0.5533, 0.9601, 0.8672]]}, "structure_after_r2scan": {"lattice_angstrom": [[11.424, 0.0, 0.0], [-5.712, 9.894, 0.0], [0.0, 0.0, 23.02]], "sites_fractional": [["W", 0.1087, 0.6128, 0.067], ["Se", 0.7764, 0.2803, 0.9941], ["Se", 0.7754, 0.2809, 0.1396], ["W", 0.2751, 0.9451, 0.0665], ["Se", 0.9423, 0.6131, 0.9941], ["Se", 0.9419, 0.6123, 0.1395], ["W", 0.1079, 0.1121, 0.0675], ["Se", 0.7756, 0.7807, 0.9966], ["Se", 0.7795, 0.779, 0.1404], ["W", 0.2767, 0.4478, 0.0669], ["Se", 0.941, 0.1119, 0.9952], ["Se", 0.9444, 0.1153, 0.1412], ["W", 0.4426, 0.7795, 0.0676], ["Se", 0.109, 0.446, 0.9944], ["Se", 0.1098, 0.4466, 0.1393], ["W", 0.4422, 0.2801, 0.0667], ["Se", 0.109, 0.9466, 0.9942], ["Se", 0.1108, 0.9468, 0.1401], ["W", 0.608, 0.6124, 0.0685], ["Se", 0.2741, 0.279, 0.9946], ["Se", 0.2758, 0.2802, 0.1386], ["W", 0.7772, 0.9479, 0.0694], ["Se", 0.4439, 0.6139, 0.9945], ["Se", 0.4415, 0.6131, 0.1408], ["W", 0.6101, 0.1137, 0.0667], ["Se", 0.2756, 0.7779, 0.9945], ["Se", 0.2754, 0.7795, 0.1399], ["W", 0.775, 0.4465, 0.0669], ["Se", 0.4424, 0.113, 0.9944], ["Se", 0.4416, 0.1123, 0.1383], ["W", 0.9446, 0.7799, 0.0672], ["Se", 0.6085, 0.4485, 0.995], ["Se", 0.6076, 0.4441, 0.1402], ["W", 0.9421, 0.2795, 0.0675], ["Se", 0.6119, 0.946, 0.9958], ["Se", 0.6081, 0.9481, 0.1402], ["O", 0.26, 0.6523, 0.4676], ["O", 0.1231, 0.7951, 0.4825], ["Zr", 0.9612, 0.021, 0.5017], ["Sc", 0.0444, 0.7869, 0.5634], ["Zr", 0.4517, 0.6338, 0.4775], ["Sc", 0.9879, 0.3315, 0.2969], ["Zr", 0.9822, 0.9279, 0.7366], ["Zr", 0.3464, 0.2832, 0.4499], ["O", 0.5338, 0.8028, 0.5473], ["O", 0.0099, 0.5133, 0.2666], ["O", 0.0252, 0.3899, 0.4892], ["Sc", 0.1634, 0.3916, 0.5607], ["Sc", 0.328, 0.8453, 0.4897], ["O", 0.4491, 0.9383, 0.8933], ["Sc", 0.5827, 0.9851, 0.5874], ["O", 0.057, 0.6439, 0.3876], ["Sc", 0.3919, 0.6996, 0.6145], ["O", 0.8139, 0.4568, 0.6549], ["Zr", 0.8697, 0.1338, 0.7932], ["Zr", 0.8246, 0.7744, 0.2767], ["O", 0.5507, 0.4147, 0.6574], ["O", 0.9116, 0.7222, 0.7411], ["O", 0.3587, 0.1127, 0.4557], ["O", 0.6801, 0.4274, 0.7714], ["O", 0.8378, 0.1836, 0.2579], ["Zr", 0.5598, 0.7607, 0.3418], ["O", 0.6767, 0.0703, 0.8082], ["Zr", 0.199, 0.151, 0.6172], ["O", 0.9137, 0.1889, 0.7124], ["Sc", 0.1104, 0.3288, 0.427], ["O", 0.162, 0.9195, 0.7383], ["Zr", 0.3035, 0.1109, 0.7625], ["O", 0.2055, 0.5602, 0.5995], ["O", 0.2067, 0.0391, 0.3457], ["O", 0.321, 0.8205, 0.7129], ["Zr", 0.3212, 0.4752, 0.3152], ["O", 0.3309, 0.8309, 0.58], ["O", 0.7378, 0.1784, 0.6024], ["Sc", 0.6413, 0.0173, 0.4416], ["Sc", 0.2841, 0.9222, 0.6466], ["O", 0.2464, 0.459, 0.7709], ["O", 0.4384, 0.0727, 0.7973], ["Sc", 0.9025, 0.5634, 0.3236], ["O", 0.7895, 0.981, 0.5731], ["O", 0.3535, 0.2562, 0.5479], ["O", 0.0512, 0.1728, 0.5684], ["Sc", 0.5209, 0.9698, 0.7432], ["O", 0.3157, 0.1269, 0.6765], ["O", 0.4348, 0.5796, 0.3929], ["Zr", 0.8957, 0.1462, 0.6282], ["O", 0.1221, 0.0964, 0.7907], ["O", 0.5088, 0.8046, 0.7821], ["O", 0.3815, 0.3152, 0.7696], ["O", 0.7487, 0.7736, 0.3541], ["Sc", 0.2267, 0.3097, 0.8234], ["O", 0.5032, 0.2951, 0.3778], ["O", 0.6206, 0.1746, 0.7185], ["O", 0.6681, 0.8245, 0.2553], ["O", 0.7634, 0.5726, 0.2671], ["O", 0.9734, 0.9116, 0.4268], ["Sc", 0.625, 0.7745, 0.7234], ["Sc", 0.4008, 0.0851, 0.3659], ["Zr", 0.5357, 0.4377, 0.5705], ["O", 0.9819, 0.7676, 0.3185], ["O", 0.7197, 0.7291, 0.6561], ["O", 0.525, 0.5743, 0.2957], ["Zr", 0.7019, 0.7666, 0.5707], ["Sc", 0.7236, 0.595, 0.4616], ["O", 0.0709, 0.5364, 0.7167], ["O", 0.0374, 0.2708, 0.8382], ["O", 0.3734, 0.3058, 0.2767], ["O", 0.6908, 0.6316, 0.8735], ["Sc", 0.0426, 0.5748, 0.4731], ["Sc", 0.8226, 0.3389, 0.5357], ["O", 0.6889, 0.9748, 0.3504], ["O", 0.2072, 0.9885, 0.5766], ["O", 0.8247, 0.4732, 0.4686], ["O", 0.2951, 0.8789, 0.3914], ["O", 0.1562, 0.4718, 0.3625], ["O", 0.4907, 0.8129, 0.4215], ["O", 0.4207, 0.6324, 0.6904], ["O", 0.1605, 0.6478, 0.8109], ["O", 0.2603, 0.3451, 0.6376], ["O", 0.7212, 0.5933, 0.5517], ["O", 0.815, 0.3381, 0.3428], ["O", 0.7312, 0.5157, 0.3772], ["O", 0.4735, 0.578, 0.5705], ["Zr", 0.5566, 0.4724, 0.8298], ["Zr", 0.6954, 0.3233, 0.4111], ["Sc", 0.0968, 0.722, 0.7438], ["O", 0.2826, 0.4277, 0.4847], ["O", 0.9616, 0.9839, 0.2905], ["O", 0.131, 0.1709, 0.4629], ["O", 0.8279, 0.0331, 0.4523], ["Sc", 0.2613, 0.6823, 0.3777], ["Sc", 0.6369, 0.2698, 0.6468], ["O", 0.3856, 0.4133, 0.8727], ["Sc", 0.585, 0.445, 0.3104], ["Sc", 0.6853, 0.1308, 0.3067], ["O", 0.5783, 0.3098, 0.8695], ["O", 0.4757, 0.0743, 0.6189], ["Sc", 0.3256, 0.6673, 0.761], ["Sc", 0.4304, 0.1258, 0.5404], ["O", 0.58, 0.5839, 0.7536], ["Zr", 0.1405, 0.1594, 0.3092], ["O", 0.7453, 0.2188, 0.4701], ["O", 0.2644, 0.312, 0.3729], ["O", 0.9126, 0.8473, 0.5454], ["O", 0.6125, 0.304, 0.5557], ["O", 0.8592, 0.3245, 0.8022], ["Sc", 0.0591, 0.4482, 0.7948], ["Zr", 0.6614, 0.2508, 0.7996], ["Sc", 0.7339, 0.5629, 0.7045], ["O", 0.5104, 0.0129, 0.5051], ["O", 0.9802, 0.5816, 0.5535], ["O", 0.9776, 0.3437, 0.6009], ["Sc", 0.8678, 0.9823, 0.3727], ["O", 0.0176, 0.0319, 0.6626], ["O", 0.3676, 0.6836, 0.3069], ["O", 0.6608, 0.7265, 0.4769], ["O", 0.5866, 0.1177, 0.3859], ["O", 0.0872, 0.7422, 0.6457], ["O", 0.5011, 0.1074, 0.2823], ["O", 0.5865, 0.9046, 0.6682], ["O", 0.5305, 0.4503, 0.474], ["O", 0.8181, 0.9315, 0.7674], ["O", 0.1575, 0.329, 0.2664], ["Sc", 0.3958, 0.4466, 0.7038], ["Zr", 0.0172, 0.5309, 0.6347], ["Zr", 0.0988, 0.8528, 0.3921], ["O", 0.0026, 0.1886, 0.3579], ["H", 0.4664, 0.109, 0.2442], ["H", 0.7105, 0.9198, 0.2459], ["H", 0.0692, 0.5707, 0.2363], ["H", 0.3677, 0.3145, 0.2351], ["H", 0.5116, 0.2485, 0.8968], ["H", 0.7494, 0.7265, 0.8668], ["H", 0.429, 0.9839, 0.8621], ["H", 0.5128, 0.9177, 0.8747]]}, "definitions": "The barrier for holes is the channel's valence edge less the insulator's, and that for electrons is the insulator's conduction edge less the channel's. By our own rule, the glass's valence edge passes over one filled level for every 20 anions, which in oxides usually puts it 0.2 to 0.7 eV under the highest, and with nitrogen can put it further. Its conduction edge passes over up to as many empty levels that are spread over fewer than ten atoms.", "run_times": ["r²SCAN and HSE06 on the channel in our DFT code, 2 runs (3 to 12 atoms): 24 to 45 s each on 16 vCPUs (AMD EPYC, Intel Xeon).", "melt, quench and vibrations of the glass with PET-MAD, 6 runs (108 atoms): 1,836 to 2,384 s each on 4 vCPUs (AMD EPYC).", "r²SCAN relaxation of the glass in our DFT code, 6 runs (108 atoms): 117 to 609 s each on 16 vCPUs (AMD EPYC, Intel Xeon).", "levels of the glass in our DFT code, once with HSE06 and twice with dielectric-dependent PBE0, 6 runs (108 atoms): 247 to 283 s each on 16 vCPUs (AMD EPYC).", "melt and quench of the film with PET-MAD, 16 runs (139 atoms): 2,027 to 5,339 s each on 4 vCPUs (AMD EPYC).", "relaxation of the sheet on the film with PET-MAD and D3, 16 runs (175 atoms): 503 to 1,194 s each on 4 vCPUs (AMD EPYC).", "r²SCAN+rVV10 relaxation of the stack in our DFT code, 16 runs (175 atoms): 86 to 347 s each on 16 vCPUs (AMD EPYC)."]}